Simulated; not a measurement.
{"formula": "Zr2Co3Ge2", "space_group": "R3m", "property": "Bader charges", "method": {"name": "r²SCAN, with Bader's analysis of the density", "program": "our DFT code", "known_error": "In our tests on over 100 crystals, our DFT code's and VASP's mean charges of an element differed by 0.01 e in the median, and by about 0.3 e at most, in perchlorates, where our DFT code's match a calculation with all the electrons."}, "notes": ["Sites are numbered by element in the order of the structure's list, and are given only where an element's atoms differ by 0.05 e or more.", "A Bader charge is not an oxidation state: in a salt it's usually smaller, and in an alloy it also counts how the atoms share the space.", "Our own script averages the atoms' charges, and gives any maximum of the density on a bond between two like atoms of a non-metal or metalloid to those atoms.", "Electrons between the atoms, as in an electride, count as an atom's unless the density has a maximum there.", "The remaining notes are on the crystal's structure and ground state.", "r²SCAN puts the magnetic metals Cr, Fe and Co too low in energy beside many of their compounds, so one that has been made can seem unstable, most of all where that element is among its competing phases.", "r²SCAN can give a metal moments that are too large, or that the real one lacks, and can choose the wrong order."], "caution": "The crystal's structure or ground state is in some doubt; see the notes after the results.", "values": {"mean_charges_e": {"Zr": 1.51, "Co": -0.61, "Ge": -0.6}, "charges_of_unlike_sites_e": {"Zr1": 1.56, "Zr2": 1.47, "Co1": -0.81, "Co2": -0.73, "Co3": -0.28, "Ge1": -0.48, "Ge2": -0.72}, "mean_basin_volumes_Å3": {"Zr": 13.3, "Co": 13.7, "Ge": 18.3}}, "structure": {"cell": {"a": 4.196, "c": 20.552}, "sites": [["Zr", "3a", 0, 0, 0], ["Zr", "3a", 0, 0, 0.4887], ["Co", "3a", 0, 0, 0.1227], ["Co", "3a", 0, 0, 0.6168], ["Co", "3a", 0, 0, 0.8721], ["Ge", "3a", 0, 0, 0.2471], ["Ge", "3a", 0, 0, 0.7434]], "relaxed_in": "r²SCAN", "starting_structure": "a calculated one from the Open Quantum Materials Database"}, "ground_state": {"method": "r²SCAN", "program": "our DFT code", "energy_above_hull_meV_per_atom": 100, "magnetic_order": "antiferromagnetic"}, "notes_on_the_results": {"notes": ["The remaining notes are on the crystal's structure and ground state.", "In its magnetic order, a distortion strains the crystal by up to 0.5% and shifts atoms by up to 0.03 Å, which is averaged out in the structure that is given."]}, "run_times": {"this_property": ["Our DFT code, r²SCAN single point with Bader charges (14 atoms, 432 k-points, spin-polarised): 84 s on 16 vCPUs (AMD EPYC)."]}}